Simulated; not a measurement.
{"formula": "PrRu4P12", "space_group": "Im-3", "property": "the elastic constants, and the bulk, shear and Young's moduli", "method": {"name": "small strains, starting from the crystal as relaxed in BEEF-vdW", "program": "VASP 6.6.1", "run_in": "BEEF-vdW", "as_run": ["VASP strained the relaxed crystal, in BEEF-vdW."], "in_general": "The cell is strained slightly along each independent direction, its atoms are relaxed, and the elastic constants are read from the stresses, in the ground state's own method and magnetic order. The moduli are Hill's means for a dense polycrystal at 0 K. They say how a perfect crystal gives at first, and nothing of when it yields or breaks. Our DFT code, VASP or ABINIT gives the forces and stresses, and our own scripts fit the constants to them. Outside our DFT code they also relax the atoms, and they correct VASP's stress for its cutoff.", "caveats": ["Our PAW files hold the 4f electrons of Pr in the core, as those of a trivalent ion, so its 4f moments and levels are left out unless a method treats that shell by name."]}, "notes": ["VASP strained the relaxed crystal, in BEEF-vdW."], "values": {"bulk_modulus_in_GPa": 156, "shear_modulus_in_GPa": 99, "Young's_modulus_in_GPa": 246}, "structure": {"cell": {"a": 8.114}, "sites": [["Pr", "2a", 0, 0, 0], ["Ru", "8c", 0.25, 0.25, 0.25], ["P", "24g", 0, 0.1428, 0.3583]], "relaxed_in": "BEEF-vdW", "starting_structure": "a calculated one from the Materials Project"}, "notes_on_the_results": {"notes": ["Elastic constants in GPa (atoms relaxed under strains of about 2%): C₁₁ = 284, C₁₂ = 92.4, C₄₄ = 102.", "A polycrystal, by Hill's mean: bulk modulus 156 GPa, shear modulus 99.3 GPa, Young's modulus 246 GPa, Poisson's ratio 0.24."]}, "run_times": {"this_calculation": ["The learned potential PET-OMat, finite-difference Hessian to precondition DFT's relaxation, 2 runs (17 atoms): 15 s each on 4 vCPUs (AMD EPYC).", "VASP, BEEF-vdW relaxation in a fixed cell for the elastic constants, 2 runs (17 atoms, 8×8×8 k-mesh, 3 steps): 9.2 to 15 min each on 32 vCPUs.", "Together these used 13 vCPU-hours."]}}